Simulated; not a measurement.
{"material": "perovskite SrTiO₃ with 2 Y for Ti and 1 O vacancy in 8 formula units, in the lowest arrangement found, stress-free", "wanted": "its permittivity, soft modes and gap, as a capacitor's dielectric", "series": ["perovskite SrTiO₃ with 2 M for Ti and 1 O vacancy in 8 formula units, in the lowest arrangement found, stress-free: M changes", "perovskite SrTiO₃ with n times 2 Y for Ti and 1 O vacancy, in the lowest arrangement found, stress-free: the share changes", "perovskite ATiO₃ with 2 Y for Ti and 1 O vacancy in 8 formula units, in the lowest arrangement found, stress-free: A changes", "perovskite SrMO₃ with 2 Y for M and 1 O vacancy in 8 formula units, in the lowest arrangement found, stress-free: M changes"], "method": "Plane-wave PAW DFT in VASP 6.6.1 (a patched build, r10), at 0 K and without spin, in a neutral periodic cell, Sr₈Ti₆Y₂O₂₃. It has a cutoff of 600 eV, mostly the GW potentials, a correction for Pulay stress, and 8 k-points, moved a quarter of a step off Γ. The learned potential PET-MAD relaxed all 11 distinct arrangements of the added and missing atoms. It then searched for distortions from 188 shaken starts, and PBEsol relaxed its lowest 8 minima and went on from the lowest. The arrangements had two searches, of which the second and longer favoured symmetric ones, and replaced the first only if PBEsol put it 3 meV per formula unit lower. Each functional relaxed the atoms and the lattice itself, and went on downhill wherever a vibration at Γ was unstable, alone or with a strain, whose stiffness was taken from the learned potential. So only distortions with this cell's period were tried. PBEsol then relaxed the cell again from forms in which some or all of its oppositely polarised chains of octahedra were made parallel. None ended in another form of this phase that was clearly lower. Force constants are by central differences: along all 114 directions in PBEsol, and along the soft and polar ones (20 in r²SCAN+rVV10 and 24 in the LDA) in the others, with PBEsol's between the rest. Optical permittivities and Born charges are by perturbation theory, which VASP doesn't have for meta-GGAs. So each permittivity that is labelled r²SCAN+rVV10 has that functional's structure and forces, but PBEsol's optical part and Born charges on that structure. For fields of 1 MV/cm, the atoms are relaxed at fixed strain under the field's forces on their zero-field Born charges, with the symmetry that the field leaves. Gaps are on a finer mesh through Γ. A hybrid's is for the r²SCAN+rVV10 structure, as PBEsol's gap there plus the hybrid's change from it on a coarse mesh. The dielectric-dependent hybrid is PBE0 with its share of exact exchange set to 1 over PBEsol's mean optical permittivity there.", "definitions": "Permittivities are relative and at fixed strain, for one domain with classical ions at 0 K, and have no part from moving walls, hopping defects or carriers. a, b and c are the conventional axes of the ideal perovskite structure, as this cell deforms them. Where it shears them, values along a, b and c are along the three perpendicular directions that lie nearest to them. A mean is a third of the trace. A numerical range is for every force constant being 0.1 eV/Å² stiffer or softer, and a permittivity is given as over a value where a direction that carries a dipole is too flat to resolve. The permittivity between two fields is the change in electric displacement over the change in field, each applied to the relaxed cell. An axis's soft mode is the lowest transverse vibration that gives at least a tenth of the ions' permittivity along it, or else the one that gives most. Where several give about a tenth, a slight change in the forces can change which that is. A negative frequency is an imaginary one. A polar distortion is one that allows a polarisation which the ions on their ideal sites wouldn't, and may be only a dopant's off-centring. Shifts are from the nearest ideal sites, less the anions' mean shift. Their polarisation has no part from the electrons, and includes that of the atoms that move around a dopant or vacancy, which isn't ferroelectricity. Space groups hold within 0.012 Å, and coordinations are Hoppe's effective ones. A cell's framework is the bonds of the cations on Ti's sites, up to 1.3 times each one's mean length. The cell counts as its phase while it keeps most of the ideal framework's bonds, gains few others, and keeps roughly its shape, so it may be tilted, distorted, or rebuilt around a dopant.", "known_errors": ["Against measurements, where the first method is judged by marks that were set beforehand. In these checks alone, a cell with any polar distortion counts as having a 1/ε of 0, since none of the measured crystals is ferroelectric.", "1/ε of titanates and KTaO₃ at room temperature, in r²SCAN+rVV10, PBEsol and the LDA: 5 values are off by a mean 46%, 61% and 32%, or with signs −43%, −61% and −12% (mark 20%). That misses. Scored again afterwards, with each polar cell's own permittivity: 5 values are off by a mean 36%, 42% and 32%, or with signs −33%, −41% and −12%.", "1/ε of rutile, titanates and BaZrO₃ under 50 K, in r²SCAN+rVV10, PBEsol and the LDA: 6 values are off by a mean 32%, 49% and 31%, or with signs −27%, −49% and −2.7% (mark 20%). That misses.", "1/ε between undoped oxides or their axes, in r²SCAN+rVV10, PBEsol and the LDA: 20 changes are off by 23%, 24% and 26% of their mean size (mark 50%); the sign is right in 20, 20 and 20 of 20 (mark 80%). That passes. Scored again afterwards, with each polar cell's own permittivity: 20 changes are off by 24%, 26% and 26% of their mean size; the sign is right in 20, 19 and 20 of 20.", "1/ε with doping or alloying, in rutile, perovskites and MgO, where Al in rutile has only a sign, in r²SCAN+rVV10, PBEsol and the LDA: 7 changes are off by 132%, 122% and 136% of their mean size (mark 50%); the sign is right in 8, 5 and 7 of 10 (mark 80%). That misses. Scored again afterwards, with each polar cell's own permittivity: 7 changes are off by 62%, 72% and 63% of their mean size; the sign is right in 8, 6 and 7 of 10.", "Whether a crystal, alloy or strained film is ferroelectric when cold, in r²SCAN+rVV10, PBEsol and the LDA: it's right in 17, 15 and 17 of 19 (mark 80%). That passes.", "SrTiO₃'s permittivity between ±1 MV/cm at room temperature, from a fit that is probably extrapolated, and which of two directions in rutile a field lowers more, in r²SCAN+rVV10, PBEsol and the LDA: 1 value is off by 39%, 54% and 17%, or with signs 39%, 54% and 17% (mark 30%); the sign is right in 1, 1 and 1 of 1 (mark 100%). That misses.", "Undoped oxides' soft modes at room temperature, in r²SCAN+rVV10, PBEsol and the LDA: 11 values are off by a mean 17%, 27% and 15%, or with signs −14%, −27% and −9% (mark 15%). That misses.", "Undoped oxides' lattice constants at room temperature, in r²SCAN+rVV10, PBEsol and the LDA: 12 values are off by a mean 0.2%, 0.3% and 1.2%, or with signs −0.2%, −0.3% and −1.2% (mark 0.5%). That passes.", "Undoped oxides' optical permittivity, which for the first method is PBEsol's on its structure, in r²SCAN+rVV10, PBEsol and the LDA: 7 values are off by a mean 15%, 16% and 15%, or with signs 15%, 16% and 15% (mark 10%). That misses.", "Undoped oxides' gaps, mostly optical ones, in HSE06, the dielectric-dependent hybrid, r²SCAN+rVV10, PBEsol and the LDA: 18 values are off by a mean 8%, 6%, 29%, 42% and 40%, or with signs −2.6%, 3.0%, −29%, −42% and −40% (mark 10%); 11 changes are off by 38%, 20%, 38%, 48% and 43% of their mean size (mark 50%); the sign is right in 10, 11, 10, 9 and 10 of 11 (mark 80%). That passes.", "Undoped SrTiO₃ is slightly ferroelectric here in r²SCAN+rVV10 and PBEsol, but not in the LDA, so a change that undoes this can raise its permittivity. The real crystal isn't polar even when cold, because of its ions' quantum motion, which is left out here.", "A ferroelectric cell's permittivity is that of one frozen domain. So a dopant or strain that makes it more polar can lower it here, and yet raise it at room temperature, by bringing the Curie point nearer. No such permittivity has a check against measurements.", "A finer k-mesh moved a soft mode's force constant by up to 0.1 eV/Å² in rutile, anatase and SrTiO₃, which is about 3% of a permittivity of 100, and 30% of one of 1,000. Equivalent axes can differ by as much. Four cases were repeated whole on finer meshes, which moved their gaps by under 1%.", "In the first 63 repeats in Quantum ESPRESSO, with other potentials, PBEsol's 1/ε differed by a median 3%. Soft crystals differed more: KTaO₃'s permittivity was about 330 here and 2,500 there, and BaO's 109 and 75.", "A doped cell is one arrangement, and not an average over them. So the arrangement, and the cell's shape, can decide the sign of a change, and of a trend with the share.", "The learned potential slightly favours polar forms. Of the first 135 cells that were searched again from another seed, two ended lower, by 1 and 4 meV per formula unit. "], "doubts": ["Some of these results are doubtful; see the notes after them."], "static_permittivity_along_a_b_c": {"r²SCAN+rVV10": [30.1, 33.9, 26.3], "PBEsol": [30.8, 34.8, 27.4], "LDA": [32.5, 42.3, 26.1]}, "mean_static_permittivity": {"r²SCAN+rVV10": 30.1, "PBEsol": 31.0, "LDA": 33.6}, "principal_static_permittivities": {"r²SCAN+rVV10": [24.7, 30.5, 35.2], "PBEsol": [25.7, 31.1, 36.1], "LDA": [24.5, 33.1, 43.4]}, "optical_permittivity_along_a_b_c": {"PBEsol on the r²SCAN+rVV10 structure": [4.89, 5.0, 4.75], "PBEsol": [4.88, 5.0, 4.75], "LDA": [4.98, 5.12, 4.81]}, "along b (the most polarisable axis in PBEsol)": {"static_permittivity's_numerical_range": {"r²SCAN+rVV10": [32.4, 36.8], "PBEsol": [33.3, 37.1], "LDA": [40.5, 45.1]}, "permittivity_between_fields_of_±1_MV_per_cm": {"r²SCAN+rVV10": 35.0, "PBEsol": 35.6, "LDA": 50.6}, "polarisation_gained_in_each_field_uC_per_cm2": {"r²SCAN+rVV10": [2.76, 3.27], "PBEsol": [2.82, 3.32], "LDA": [3.28, 5.51]}, "energy_stored_in_each_field_J_per_cm3": {"r²SCAN+rVV10": [1.36, 1.7], "PBEsol": [1.37, 1.72], "LDA": [1.59, 3.29]}}, "soft_mode_along_a_b_c_per_cm": {"r²SCAN+rVV10": [162, 173, 72], "PBEsol": [157, 227, 72], "LDA": [162, 212, 166]}, "its_share_of_the_ions'_permittivity": {"r²SCAN+rVV10": [0.11, 0.1, 0.09], "PBEsol": [0.15, 0.11, 0.08], "LDA": [0.14, 0.11, 0.1]}, "the_cell's_lowest_and_highest_optical_vibration_per_cm": {"PBEsol": [50, 809]}, "gap_eV": {"r²SCAN+rVV10": 3.39, "PBEsol": 3.0, "LDA": 2.94, "HSE06": 4.58, "dielectric-dependent hybrid": 4.91}, "dielectric-dependent_hybrid's_share_of_exact_exchange": 0.205, "space_group": {"r²SCAN+rVV10": "P1, with a polar distortion", "PBEsol": "P1, with a polar distortion", "LDA": "P1, with a polar distortion"}, "a_b_c_A": {"r²SCAN+rVV10": [3.987, 3.987, 4.056], "PBEsol": [3.978, 3.972, 4.054], "LDA": [3.932, 3.928, 4.019]}, "angles_deg": {"r²SCAN+rVV10": [90.2, 90.2, 89.9], "PBEsol": [90.2, 90.2, 89.9], "LDA": [90.2, 90.2, 89.9]}, "volume_per_formula_unit_A3": {"r²SCAN+rVV10": 64.47, "PBEsol": 64.07, "LDA": 62.07}, "mean_polar_shift_of_Ti_along_a_b_c_A": {"r²SCAN+rVV10": [0.018, 0.08, 0.077], "PBEsol": [0.018, 0.078, 0.082], "LDA": [0.018, 0.059, 0.081]}, "polarisation_of_the_ions'_shifts_by_formal_charges_uC_per_cm2": {"r²SCAN+rVV10": 13.8, "PBEsol": 14.6, "LDA": 13.7}, "mean_angle_at_the_anions_that_join_octahedra_deg": {"r²SCAN+rVV10": 160.9, "PBEsol": 159.9, "LDA": 159.6}, "what_explains_them_in_r²SCAN+rVV10": {"by_element": {"Sr": {"mean_bond_A": 2.691, "shortest_bond_A": 2.474, "coordination": 8.7, "largest_shift_A": 0.27, "mean_PBEsol_born_charge_along_a_b_c_e": [2.48, 2.56, 2.56]}, "Ti": {"mean_bond_A": 1.908, "shortest_bond_A": 1.83, "coordination": 4.9, "largest_shift_A": 0.23, "mean_PBEsol_born_charge_along_a_b_c_e": [5.47, 5.69, 4.88]}, "Y": {"mean_bond_A": 2.204, "shortest_bond_A": 2.141, "coordination": 5.9, "largest_shift_A": 0.15, "mean_PBEsol_born_charge_along_a_b_c_e": [4.53, 4.43, 4.76]}, "O": {"largest_shift_A": 0.74, "mean_PBEsol_born_charge_along_a_b_c_e": [-2.68, -2.76, -2.58]}}, "framework's_bonds": {"ideal": 46, "lost": 0, "new": 0}, "cations_on_the_sites_beside_each_anion_vacancy": ["Ti Ti"], "valence_edge": {"over_the_mean_potential_at_the_oxygen_cores_eV": 121.93, "elements'_shares": {"O": 0.96}}, "conduction_edge": {"over_the_mean_potential_at_the_oxygen_cores_eV": 125.32, "elements'_shares": {"Ti": 0.83, "O": 0.09, "Y": 0.05}}}, "changes": {"from": "perovskite SrTiO₃, stress-free", "1000 over the mean static permittivity": {"r²SCAN+rVV10": 31.7, "PBEsol": 29.2, "LDA": 28.2, "methods_agree_on_the_sign": "yes"}, "the permittivity between fields of ±1 MV/cm along the most polarisable axis": {"r²SCAN+rVV10": -204.0, "PBEsol": -231.4, "LDA": -144.4, "methods_agree_on_the_sign": "yes"}, "the gap, in eV": {"r²SCAN+rVV10": 1.01, "PBEsol": 0.88, "LDA": 0.96, "HSE06": 1.09, "dielectric-dependent hybrid": 1.49, "methods_agree_on_the_sign": "yes"}}, "r²SCAN+rVV10_structure": {"cell_A": [[7.973, 0.006, -0.013], [0.006, 7.974, -0.012], [-0.013, -0.012, 8.112]], "fractional_positions": {"Sr": "0.9914 0.9983 0.0289; 0.9736 0.9964 0.5017; 0.9957 0.5244 0.9969; 0.9915 0.5169 0.4838; 0.5132 0.9812 0.0061; 0.5018 0.9987 0.5055; 0.5181 0.5073 0.9954; 0.5071 0.5015 0.5284", "Ti": "0.2557 0.2610 0.2268; 0.2611 0.2471 0.7709; 0.2455 0.7645 0.2485; 0.7676 0.2586 0.7657; 0.7335 0.7463 0.2613; 0.7519 0.7631 0.7625", "Y": "0.2440 0.7555 0.7362; 0.7417 0.2541 0.2619", "O": "0.2892 0.2382 0.0003; 0.2774 0.9975 0.2450; 0.0294 0.2243 0.2756; 0.9957 0.2419 0.8116; 0.2335 0.0342 0.6782; 0.2197 0.7592 0.0037; 0.0090 0.7695 0.2755; 0.2314 0.4908 0.2291; 0.2961 0.7356 0.4705; 0.9780 0.7416 0.7022; 0.2295 0.4660 0.7001; 0.7032 0.2307 0.9937; 0.4661 0.2643 0.3292; 0.7370 0.9837 0.2573; 0.7786 0.2662 0.5298; 0.4865 0.2501 0.7286; 0.7438 0.9959 0.7346; 0.7818 0.7694 0.9900; 0.5078 0.7313 0.2068; 0.7808 0.5170 0.2197; 0.7200 0.7324 0.4886; 0.5132 0.7403 0.7739; 0.7492 0.4948 0.7753"}}, "notes_on_the_results": {"doubts": ["In r²SCAN+rVV10, PBEsol and the LDA the cell is polar, so its permittivity may be a frozen ferroelectric's, and far from that at room temperature."]}, "run_times": ["a search with the learned potential PET-MAD (39 atoms): 332 s on 16 vCPUs (AMD EPYC).", "a search with the learned potential PET-MAD (39 atoms): 449 s on 32 vCPUs (AMD EPYC).", "PBEsol relaxation in VASP, 15 runs (39 atoms): 425 to 1,272 s each on 32 vCPUs (AMD EPYC).", "PBEsol forces on displaced atoms in VASP, 13 runs (39 atoms): 1,047 to 2,249 s each on 32 vCPUs (AMD EPYC, Intel Xeon).", "r²SCAN+rVV10 relaxation in VASP (39 atoms): 1,042 s on 32 vCPUs (AMD EPYC).", "PBEsol permittivity and Born charges by perturbation theory in VASP, 2 runs (39 atoms): 1,835 to 2,272 s each on 32 vCPUs (AMD EPYC).", "r²SCAN+rVV10 forces on displaced atoms in VASP, 8 runs (39 atoms): 917 to 1,587 s each on 32 vCPUs (AMD EPYC, Intel Xeon).", "r²SCAN+rVV10 relaxation under constant forces in VASP, 3 runs (39 atoms): 595 to 1,664 s each on 32 vCPUs (AMD EPYC, Intel Xeon).", "PBEsol relaxation under constant forces in VASP, 2 runs (39 atoms): 253 to 321 s each on 32 vCPUs (AMD EPYC, Intel Xeon).", "LDA relaxation in VASP (39 atoms): 274 s on 32 vCPUs (Intel Xeon).", "LDA forces on displaced atoms in VASP, 6 runs (39 atoms): 185 to 1,266 s each on 32 vCPUs (AMD EPYC, Intel Xeon).", "LDA permittivity and Born charges by perturbation theory in VASP (39 atoms): 2,177 s on 32 vCPUs (Intel Xeon).", "LDA relaxation under constant forces in VASP, 2 runs (39 atoms): 326 to 653 s each on 32 vCPUs (AMD EPYC).", "r²SCAN+rVV10 levels on a fine mesh in VASP (39 atoms): 1,034 s on 32 vCPUs (AMD EPYC).", "PBEsol levels on a fine mesh in VASP, 2 runs (39 atoms): 594 to 648 s each on 32 vCPUs (AMD EPYC).", "LDA levels on a fine mesh in VASP (39 atoms): 456 s on 32 vCPUs (Intel Xeon).", "HSE06 single point in VASP (39 atoms): 1,066 s on 32 vCPUs (AMD EPYC).", "dielectric-dependent hybrid single point in VASP (39 atoms): 826 s on 32 vCPUs (AMD EPYC)."]}